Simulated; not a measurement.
{"formula": "K4HF3", "space_group": "Pm-3m", "property": "refractive index and optical absorption", "method": {"name": "r²SCAN by independent particles, moved to HSE06's gap, without excitons, local fields, phonons or spin–orbit coupling", "program": "dft", "known_error": "In our tests on 54 crystals with direct gaps over 1.2 eV, it missed the refractive index measured below the gap by 3% on average, while Abbe numbers were about a quarter too high, and absorption near the edge was often only half the measured."}, "notes": ["The onsets rest on HSE06's gap, which is too narrow in such halides, and leave out excitons, which lower a real edge and so take back part of that error. In our tests on five, that gap lay from 1.5 eV under the measured edge of absorption to 0.3 above it.", "The remaining notes are on the crystal's structure and ground state.", "The gap in r²SCAN is typically 20 to 30% too narrow, by our tests."], "values": {"refractive_index_at_long_wavelengths": 1.45, "electronic_permittivity": 2.09, "refractive_index_at_589_nm": 1.46, "abbe_number": 48, "onset_of_direct_absorption_at_1_per_μm_eV": 6.15, "onset_above_band_gap_eV": 0.68, "onset_of_direct_absorption_at_10_per_μm_eV": 6.31, "direct_absorption_at_589_nm_per_μm": 0, "efficiency_of_an_ideal_solar_cell_0.5_μm_thick_by_direct_absorption_percent": 0.0}, "structure": {"cell": {"a": 5.374}, "sites": [["K", "1a", 0, 0, 0], ["K", "3c", 0, 0.5, 0.5], ["H", "1b", 0.5, 0.5, 0.5], ["F", "3d", 0.5, 0, 0]], "relaxed_in": "r²SCAN", "starting_structure": "a calculated one from the Alexandria database"}, "ground_state": {"method": "r²SCAN", "program": "dft", "energy_above_hull_meV_per_atom": 6, "magnetic_order": "none"}, "notes_on_the_results": {"notes": ["Every transition is moved up by 0.82 eV, which makes the least direct gap 6.15 eV, as in HSE06. The band gap in HSE06 is 5.48 eV, and without phonons nothing is absorbed between the two.", "The transition across r²SCAN's least direct gap, at R, is allowed: its Kane energy 2|p|²/m is 4.55 eV, as a mean over polarisations. That is summed over the 3 transitions within about 0.03 eV of the lowest.", "Up to 13 eV, the mean ε₂, smoothed by 0.1 eV, has peaks of 3.9 at 6.7 eV, 1.2 at 9.0 eV, 1.7 at 10.2 eV and 1.7 at 11.6 eV."]}, "run_times": {"this_property": ["HSE06 single point (8 atoms, 32 k-points): 4 s on 16 vCPUs (AMD EPYC).", "r²SCAN single point with independent-particle optics (8 atoms, 108 k-points, 60 bands, k·p interpolation between the k-points): 26 s on 4 vCPUs (Intel Xeon).", "r²SCAN single point with independent-particle optics (8 atoms, 108 k-points, 1 k-point for the optics, 19 empty bands): 6 s on 4 vCPUs (Intel Xeon).", "Together these used 3.2 vCPU-minutes."]}}